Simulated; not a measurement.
{"formula": "CuSeO3", "space_group": "P-1", "property": "dielectric response", "method": {"name": "r²SCAN finite displacements for the vibrations and the Born charges, by forces and Berry phases, and HSE06 perturbation theory for the electronic permittivity, at 0 K, in its magnetic order", "program": "dft", "known_error": "In our tests of this method on magnetic insulators in which HSE06 gave a value, most of them with a U, the electronic permittivity was typically 5% from the measured one (12 crystals, whose mean errors reached 10%), and the static one typically 7% (15, many measured at room temperature, whose mean errors reached 21%)."}, "notes": ["Perturbation theory here doesn't take r²SCAN with spin, so the electronic permittivity is HSE06's, on the same structure.", "The indices and the reflectance, at normal incidence, hold well below the gap and above the vibrations, and the polarisability is by Clausius and Mossotti's relation. A single permittivity is a mean over directions, and the single index and the reflectance follow from the mean electronic permittivity. The principal indices are listed lowest first, and the birefringence is their spread.", "Tensors have x along a and y in the plane of a and b, and a Born tensor is that of the atom at its site's listed position, with a row for each direction of the field. An element's sites are numbered in the structure's order.", "The listed frequencies are harmonic, at Γ and transverse, with each degenerate set given once. Stability away from Γ wasn't calculated.", "The remaining notes are on the crystal's structure and ground state.", "r²SCAN can choose the wrong magnetic order, or give one to a crystal that really has none."], "caution": "Some of these results are doubtful; see the notes after them.", "structure": {"cell": {"a": 4.719, "b": 8.833, "c": 10.644, "alpha": 66.4, "beta": 88.34, "gamma": 89.11}, "sites": [["Cu", "1a", 0, 0, 0], ["Cu", "1b", 0, 0, 0.5], ["Cu", "2i", 0.032, 0.6462, 0.3367], ["Cu", "2i", 0.4718, 0.9863, 0.2575], ["Se", "2i", 0.022, 0.7594, 0.8315], ["Se", "2i", 0.4203, 0.3032, 0.8774], ["Se", "2i", 0.4535, 0.2728, 0.4763], ["O", "2i", 0.0627, 0.1915, 0.3337], ["O", "2i", 0.1243, 0.0681, 0.1471], ["O", "2i", 0.2047, 0.3999, 0.4948], ["O", "2i", 0.2266, 0.7003, 0.1585], ["O", "2i", 0.2836, 0.4385, 0.7282], ["O", "2i", 0.2971, 0.081, 0.5749], ["O", "2i", 0.3142, 0.773, 0.3858], ["O", "2i", 0.311, 0.116, 0.877], ["O", "2i", 0.3708, 0.7973, 0.8312]], "relaxed_in": "r²SCAN", "starting_structure": "a measured one from the Crystallography Open Database"}, "values": {"static_permittivity": 6.54, "electronic_permittivity": 3.56, "ionic_permittivity": 2.98, "refractive_index": 1.89, "principal_refractive_indices": [1.798, 1.879, 1.977], "birefringence": 0.179, "reflectance_below_the_gap": 0.094, "electronic_polarisability_Å3_per_formula_unit": 7.44, "static_permittivity_tensor": [[7.65, -0.52, 0.36], [-0.52, 5.8, 0.24], [0.36, 0.24, 6.17]], "electronic_permittivity_tensor": [[3.84, 0.15, 0.11], [0.15, 3.27, 0], [0.11, 0, 3.56]], "born_charges_e": [{"site": "Cu1", "mean": 2.0, "tensor": [[1.98, 0.39, 0], [0.63, 1.38, 0.09], [-0.33, 0.1, 2.65]]}, {"site": "Cu2", "mean": 1.74, "tensor": [[1.75, 0.28, 0.18], [0.73, 1.46, 0.59], [0.27, 0.07, 1.99]]}, {"site": "Cu3", "mean": 2.08, "tensor": [[2.77, 0.54, -0.61], [0.07, 1.58, 0.01], [0.08, 0.11, 1.9]]}, {"site": "Cu4", "mean": 1.87, "tensor": [[2.01, -0.05, 0.3], [-0.17, 1.49, -0.12], [0.09, -0.2, 2.11]]}, {"site": "Se1", "mean": 2.77, "tensor": [[3.25, -0.64, 0.35], [-0.07, 2.41, 0.93], [0.21, 1.22, 2.66]]}, {"site": "Se2", "mean": 2.64, "tensor": [[3.44, 0.46, 0.96], [-0.04, 2.02, -0.63], [0.28, -1.18, 2.45]]}, {"site": "Se3", "mean": 2.86, "tensor": [[3.07, -0.23, 0.49], [-0.03, 3.2, -0.59], [0.58, -0.11, 2.31]]}, {"site": "O1", "mean": -1.66, "tensor": [[-1.15, 0.05, -0.61], [-0.25, -0.98, -1.0], [-0.4, -0.18, -2.83]]}, {"site": "O2", "mean": -1.62, "tensor": [[-1.68, 0.92, -0.46], [0.37, -1.8, -0.2], [0.07, -1.04, -1.37]]}, {"site": "O3", "mean": -1.57, "tensor": [[-1.88, 0.8, 0.71], [0.91, -1.76, 0.01], [-0.01, 0.22, -1.07]]}, {"site": "O4", "mean": -1.64, "tensor": [[-2.75, 0.29, 0.56], [0.08, -0.77, -0.04], [0.26, 0.07, -1.39]]}, {"site": "O5", "mean": -1.65, "tensor": [[-1.78, -0.25, -1.01], [0.04, -1.27, 0.73], [-0.53, 0.37, -1.92]]}, {"site": "O6", "mean": -1.45, "tensor": [[-1.37, -0.37, -0.14], [-0.83, -1.67, 0.41], [-0.46, -0.19, -1.3]]}, {"site": "O7", "mean": -1.49, "tensor": [[-1.75, -0.3, -1.01], [-0.16, -1.08, 0.1], [-0.43, 0.02, -1.64]]}, {"site": "O8", "mean": -1.48, "tensor": [[-1.49, -0.84, 0.13], [-0.3, -1.74, -0.02], [0.53, 0.83, -1.22]]}, {"site": "O9", "mean": -1.54, "tensor": [[-2.54, -0.72, 0.25], [-0.31, -1.05, 0.06], [-0.23, -0.03, -1.01]]}], "infrared_active_frequencies_cm-1": [65, 75, 76, 94, 106, 111, 119, 130, 144, 149, 159, 174, 177, 195, 206, 210, 219, 230, 245, 255, 257, 271, 290, 296, 322, 334, 338, 398, 422, 437, 451, 467, 497, 514, 523, 598, 619, 636, 664, 708, 724, 752, 791, 807, 816], "permittivity_that_each_adds": [0.04, 0.04, 0.02, 0.09, 0.05, 0.01, 0.04, 0.06, 0.09, 0.21, 0.01, 0.06, 0.1, 0.07, 0.04, 0.06, 0.26, 0.12, 0.02, 0.01, 0.05, 0.0, 0.06, 0.02, 0.03, 0.02, 0.01, 0.11, 0.02, 0.01, 0.04, 0.15, 0.06, 0.06, 0.16, 0.09, 0.06, 0.11, 0.13, 0.09, 0.09, 0.11, 0.03, 0.03, 0.02], "other_optical_frequencies_cm-1": [60, 68, 79, 86, 101, 114, 133, 138, 142, 156, 162, 167, 182, 189, 214, 228, 232, 238, 265, 282, 288, 305, 326, 334, 385, 392, 427, 433, 468, 475, 492, 511, 567, 611, 646, 693, 706, 739, 767, 794, 820, 831], "highest_polar_longitudinal_frequency_cm-1": 843}, "ground_state": {"method": "r²SCAN", "program": "dft", "energy_above_hull_meV_per_atom": 0, "magnetic_order": "antiferromagnetic"}, "notes_on_the_results": {"notes": ["Of the 2.98 that the ions add to the mean permittivity, 0.26 comes from the vibration at 219 cm⁻¹ (kinetic energy 45% O, 42% Cu and 13% Se). The lowest vibration that adds 0.1 or more is at 149 cm⁻¹ (48% Cu, 40% O and 12% Se), and adds 0.21. The polar vibrations' mean frequency, weighted by what each adds and taken over inverse squares, is 213 cm⁻¹. That leaves out those under 76 cm⁻¹, which together add only 0.09.", "The lowest optical vibration's kinetic energy is 43% Se, 29% Cu and 28% O, and the highest one's 88% O and 12% Se.", "Where the gap without exact exchange is narrow or closed, as it is here, HSE06's electronic permittivity can be far off.", "The structure's symmetry forbids piezoelectricity.", "For comparison, the crystal was relaxed again and calculated wholly in PBEsol, with a U of 7 eV on Cu. Its volume there is 0.1% larger. Its gap on the k-mesh is then 1.30 eV. That gives a mean electronic permittivity of 4.49 and a static one of 7.98, with the lowest vibration at 59 cm⁻¹. That relaxation, and any run in PBEsol with phonons or Berry phases, count in this record's times, but not in its values.", "The remaining notes are on the crystal's structure and ground state.", "Without a U, the gap in r²SCAN of a compound with moments on an open d shell can be several times too narrow."]}, "run_times": {"this_property": ["r²SCAN finite-difference Γ-point phonons with their ground state (60 atoms, 36 k-points, spin-polarised): 72 min on 16 vCPUs (AMD EPYC).", "r²SCAN single point with Berry-phase polarisation, 91 runs (60 atoms, 80 k-points, spin-polarised): 2.3 to 17 min each on 16 vCPUs, summing to 9.5 h.", "HSE06 single point (60 atoms, 12 k-points, spin-polarised): 5.6 min on 16 vCPUs (Intel Xeon).", "HSE06 DFPT permittivity and Born charges with their ground state (60 atoms, 12 k-points, further k-points of its own for the field's response, spin-polarised): 66 min on 32 vCPUs (Intel Xeon).", "PBEsol+U single point, 3 runs (60 atoms, spin-polarised): from 13 s (18 k-points) to 47 s (48 k-points) on 16 vCPUs (AMD EPYC), summing to 74 s.", "PBEsol+U search for the lowest filling of the orbitals (60 atoms, 4 k-points, spin-polarised, light settings): 62 s on 4 vCPUs (Intel Xeon).", "PBEsol+U relaxation (60 atoms, 18 k-points, spin-polarised, 9 steps): 2.6 min on 16 vCPUs (Intel Xeon).", "PBEsol+U single point with band energies, 2 runs (60 atoms, 48 k-points, spin-polarised): 1.7 min (bands at 67 k-points) and 2.6 min (bands at 68 k-points) on 16 vCPUs.", "PBEsol+U DFPT Γ-point phonons, permittivity and Born charges with their ground state (60 atoms, 36 k-points, further k-points of its own for the field's response, spin-polarised): 2.8 h on 16 vCPUs (Intel Xeon).", "Together these used 254 vCPU-hours."]}}